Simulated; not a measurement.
{"formula": "Al6Ge5", "space_group": "R-3c", "property": "point defect", "of": {"defect": "B on Ge's site", "site": ["Ge", "18e", 0.3498, 0, 0.25]}, "method": {"name": "r²SCAN supercell at one k-point, searched from several starting structures in PBEsol, corrected for its size, and set against HSE06's band edges", "program": "VASP 6.6.1, with our DFT code for the band edges and the permittivity, and pydefect 0.10.1 for the correction", "known_error": "Twenty-four acceptors' levels were 0.26 eV from measured ones on average, and mostly too deep; formation energies were 0.5 eV off for Schottky and Frenkel pairs, nearly all in halides, and a like calculation of neutral oxygen vacancies was 0.8 eV off."}, "notes": ["Only the nearest neighbours are listed, so longer bonds may be left out."], "caution": "Some of these results are doubtful; see the notes after them.", "structure": {"cell": {"a": 11.456, "c": 11.665}, "sites": [["Al", "36f", 0.0763, 0.2388, 0.4091], ["Ge", "12c", 0, 0, 0.1435], ["Ge", "18e", 0.3498, 0, 0.25]], "relaxed_in": "r²SCAN", "starting_structure": "a calculated one from the Materials Project"}, "values": {"host_band_gap_eV": 0.83, "stable_charges": [0, -1], "transition_levels": [{"charges": "0/-1", "above_valence_band_eV": 0.0, "below_conduction_band_eV": 0.82, "kind": "shallow acceptor"}], "formation_energy_with_fermi_level_at_valence_band_top_eV": {"0": 1.04, "-1": 1.04}, "formation_energy_with_fermi_level_in_mid_gap_eV": 0.63, "growth_for_these_energies": {"favours_the_defect": "most", "chemical_potentials_from_elements_at_0_K_eV": {"B": -0.1, "Ge": 0.0}, "in_equilibrium_with": ["the phases into which the crystal would decompose, in its place", "elemental Al", "solid Al₂₃B₅₀ from the Materials Project"]}}, "ground_state": {"method": "r²SCAN", "program": "our DFT code", "energy_above_hull_meV_per_atom": 47, "magnetic_order": "none"}, "notes_on_the_results": {"notes": ["Charges from +1 to −1 were calculated, in a supercell of 66 atoms whose images lie 11.5 Å apart. There, at one mean-value k-point, away from Γ, VASP relaxed seven defect structures with PBEsol, and then, with r²SCAN, the best at each charge that the defect held. A relaxation stops, often at its first step in the second functional, once it is predicted to gain under 4 meV more in the first or 8 meV in the second, and that gain is counted. One that runs out of steps may have up to 50 meV left. The size correction (after Kumagai and Oba) uses a static permittivity of 32 to 49 by axis. Of two sites it is on the one that is lowest at a charge of −1, by 0.58 eV in PBEsol. Its other charges were started only there, and on another site its levels may differ.", "Aligned by the mean electrostatic potential, HSE06's valence-band top lies 0.13 eV below r²SCAN's, and its conduction-band bottom 0.03 eV above r²SCAN's, whose gap is 0.67 eV with the supercell's settings. Unless it is said below, a deep level stays put while those edges move, so its depth changes by that edge's shift.", "The level (0/−1) is shallow: no deeper state of its hole was found by a search that began in PBEsol, and a hydrogen-like model with a calculated band mass of 0.4 free-electron masses binds it by under 0.01 eV.", "At a charge of −1, it has 6 Al at 2.25 to 2.31 Å, where Ge had 6 Al at 2.55 to 2.63 Å.", "These energies put the crystal 47 meV per atom above its competing phases of other formulas, so it is taken as level with them, which narrows the chemical potentials' range or fixes them.", "The remaining notes are on the crystal's structure and ground state.", "At its size, the gap in r²SCAN is typically 20 to 40% too narrow, by our tests, and can be under half the real one."]}, "run_times": {"this_property": ["Our DFT code, r²SCAN single point (22 atoms, 3×3×3 k-mesh): 7 s on 4 vCPUs (AMD EPYC).", "Our DFT code, HSE06 single point with band energies (22 atoms, 54 k-points, bands at 6 k-points): 5.0 min on 16 vCPUs (AMD EPYC).", "Our DFT code, r²SCAN single point with band energies (22 atoms, 54 k-points, bands at 4 k-points): 11 s on 4 vCPUs (AMD EPYC).", "Our DFT code, r²SCAN DFPT Γ-point phonons, permittivity and Born charges with their ground state (22 atoms, 54 k-points, 250-point k-mesh for the density and further k-points of its own for the field's response): 2.5 min on 16 vCPUs (AMD EPYC).", "pydefect, finite-size charge corrections, 6 runs: 2 to 3 s each on 4 vCPUs (AMD EPYC), summing to 16 s.", "Its runs, timed or not, include those on the perfect crystal, and any on an element, but not those behind its hull of competing phases."]}}